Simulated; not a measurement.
{"material": "monolayer PtSe₂ on Ni(100)", "family": "contacts to monolayer semiconductors", "design": {"channel": "PtSe2", "contact": "Ni", "face": "(100)"}, "system": "monolayer PtSe₂ on Ni(100)", "channel": "PtSe₂", "contact": "Ni", "contact_structure": "fcc", "contact_face": "(100)", "method": "One unstrained sheet on a slab of the contact, relaxed in r²SCAN+rVV10 by our DFT code, with 0.1 eV of Gaussian smearing, from a structure that the learned potential PET-MAD had chosen and relaxed. The free sheet's HSE06 band edges, with spin–orbit shifts from r²SCAN in VASP, are placed by the electrostatic potential at the sheet's innermost atoms. The values are the cells' weighted mean.", "check_against_measurements": {"summary": "Against published spectra of 18 monolayers on clean conductors (such as those of Bruix et al.), hole barriers were 0.20 eV off (root mean square, and 0.64 at worst), and the change from one channel to another 0.13 eV off, while three monolayer transistors' electron barriers (Xing et al. and Liu et al.) were 0.16 to 0.63 eV under the calculated ones. The change from one contact to another is much less sure: in those spectra it was 0.23 eV off, no better than predicting no change (0.20), and in devices, mostly of thicker flakes that were calculated as one sheet, it was 0.34 eV off against 0.42, a gain that rests on one laboratory's series, with only 5 of 14 large calculated changes measured at half their size or more. One more measured contact gave no result, as its relaxation didn't settle. A later comparison, with one spectrum each of MoSSe, WSSe, PtTe₂, phosphorene, arsenene and PbI₂ (such as that of Sakano et al.), was worse: their hole barriers were 0.38 eV off (0.73 for phosphorene), and a change of channel 0.41 eV, against 0.73 for predicting none. Beyond those, only the dichalcogenides of Mo and W, PtSe₂, InSe and GaSe were compared. The other properties, the metallic compounds and most of the other contacts weren't.", "properties": {"electron barrier": {"bar": "missed, with an error of 0.23 eV in a change of contact in spectra, against 0.20 for predicting no change, though it met the bar in devices and, over all the spectra, for a change of channel", "least_change_taken_as_resolved": "0.45 eV"}, "hole barrier": {"bar": "missed, with an error of 0.23 eV in a change of contact in spectra, against 0.20 for predicting no change, though it met the bar in devices and, over all the spectra, for a change of channel", "least_change_taken_as_resolved": "0.45 eV"}}, "failed": {"a barrier's change between two contacts, against spectra": "an error in a change of 0.23 eV, against a bar of 0.40 and 0.20 for predicting no change, though it beat that against devices"}}, "limits": "This is an ideal, clean and static contact to an undoped sheet, unlike a metal that is evaporated straight onto one. The free sheet's edges are moved rigidly, which leaves out the contact's screening of the gap and the mixing of their states. Barriers read from transistors can be far lower. Only pure Fe, Co and Ni have spin, and no charge density wave is looked for, though a contact's free top layer can relax into one. The sheet can shift one thin slab's work function by up to about 0.3 eV.", "caution": "Some of these results are doubtful; see the notes after them.", "definitions": "The electron barrier is the sheet's conduction edge less the Fermi level, and the hole barrier the Fermi level less its valence edge. The spacing is between the two facing planes of atoms. The work of separation parts the two without letting either relax.", "free_sheet": {"structure": "1T", "lattice_A": [3.684, 3.684], "ionisation_energy_eV": 5.874, "electron_affinity_eV": 4.133}, "values": {"electron_barrier_eV": 1.114, "hole_barrier_eV": 0.627, "work_function_of_slab_underside_eV": 5.095, "vacuum_level_change_on_adding_sheet_eV": -0.061, "rigid_work_of_separation_J_per_m2": 1.862, "spacing_between_outer_planes_A": 2.056}, "cells": [{"contact_thickness": "5 planes", "contact_strains": [0.0237, -0.0441], "area_A2": 70.54, "weight": 0.5, "values": {"electron_barrier_eV": 1.106, "hole_barrier_eV": 0.635, "work_function_of_slab_underside_eV": 5.094, "vacuum_level_change_on_adding_sheet_eV": -0.071, "rigid_work_of_separation_J_per_m2": 1.853, "spacing_between_outer_planes_A": 2.057}, "largest_force_eV_per_A": 0.017, "structure_from_learned_potential": {"cell_A": [[-7.369, 0.0, 0.0], [1.842, -9.572, 0.0], [0.0, 0.0, 25.75]], "symbols": ["Pt", "Se", "Se", "Pt", "Se", "Se", "Pt", "Se", "Se", "Pt", "Se", "Se", "Pt", "Se", "Se", "Pt", "Se", "Se", "Ni", "Ni", "Ni", "Ni", "Ni", "Ni", "Ni", "Ni", "Ni", "Ni", "Ni", "Ni", "Ni", "Ni", "Ni", "Ni", "Ni", "Ni", "Ni", "Ni", "Ni", "Ni", "Ni", "Ni", "Ni", "Ni", "Ni", "Ni", "Ni", "Ni", "Ni", "Ni", "Ni", "Ni", "Ni", "Ni", "Ni", "Ni", "Ni", "Ni", "Ni", "Ni", "Ni", "Ni", "Ni", "Ni", "Ni", "Ni", "Ni", "Ni", "Ni", "Ni", "Ni", "Ni", "Ni", "Ni", "Ni", "Ni", "Ni", "Ni"], "positions_A": [[-5.602, -15.018, 17.412], [-5.602, -12.842, 18.69], [-3.742, -13.982, 16.066], [-7.449, -11.804, 17.274], [-7.477, -9.72, 18.646], [-5.59, -10.788, 15.934], [-1.898, -15.005, 17.408], [-1.894, -12.823, 18.678], [-0.051, -13.952, 15.968], [-3.739, -11.809, 17.296], [-3.775, -9.714, 18.656], [-1.932, -10.718, 15.72], [-5.619, -8.637, 17.344], [-5.59, -6.52, 18.747], [-3.802, -7.497, 15.974], [-1.955, -8.629, 17.341], [-1.921, -6.516, 18.75], [-0.111, -7.551, 16.066], [-5.309, -7.204, 14.004], [-5.266, -4.794, 13.92], [-5.053, -2.404, 14.006], [-4.924, 0.004, 13.944], [-2.863, -7.188, 13.923], [-2.816, -4.79, 13.938], [-2.597, -2.397, 14.002], [-2.472, 0.011, 13.956], [-0.41, -7.177, 13.917], [-0.369, -4.765, 14.027], [-0.14, -2.392, 13.933], [-0.015, -0.008, 13.963], [0.716, -8.385, 12.214], [0.844, -5.982, 12.232], [-6.392, -3.586, 12.213], [-6.207, -1.205, 12.21], [-4.221, -8.385, 12.213], [-4.073, -5.979, 12.211], [-3.928, -3.584, 12.212], [-3.758, -1.205, 12.214], [-1.753, -8.379, 12.194], [-1.606, -5.982, 12.215], [-1.467, -3.581, 12.225], [-1.313, -1.194, 12.207], [-2.456, 0.0, 10.456], [-0.461, -7.179, 10.456], [-0.307, -4.786, 10.456], [-0.154, -2.393, 10.456], [0.0, 0.0, 10.456], [-5.373, -7.179, 10.456], [-5.22, -4.786, 10.456], [-5.066, -2.393, 10.456], [-4.913, 0.0, 10.456], [-2.917, -7.179, 10.456], [-2.763, -4.786, 10.456], [-2.61, -2.393, 10.456], [-3.761, -1.197, 8.699], [-1.766, -8.376, 8.699], [-1.612, -5.983, 8.699], [-1.458, -3.59, 8.699], [-1.305, -1.197, 8.699], [0.691, -8.376, 8.699], [0.844, -5.983, 8.699], [-6.371, -3.59, 8.699], [-6.218, -1.197, 8.699], [-4.222, -8.376, 8.699], [-4.068, -5.983, 8.699], [-3.915, -3.59, 8.699], [-5.066, -2.393, 7.0], [-4.913, 0.0, 7.0], [-2.917, -7.179, 7.0], [-2.763, -4.786, 7.0], [-2.61, -2.393, 7.0], [-2.456, 0.0, 7.0], [-0.461, -7.179, 7.0], [-0.307, -4.786, 7.0], [-0.154, -2.393, 7.0], [0.0, 0.0, 7.0], [-5.373, -7.179, 7.0], [-5.22, -4.786, 7.0]]}, "structure_after_dft": {"cell_A": [[-7.369, 0.0, 0.0], [1.842, -9.572, 0.0], [0.0, 0.0, 25.75]], "symbols": ["Pt", "Se", "Se", "Pt", "Se", "Se", "Pt", "Se", "Se", "Pt", "Se", "Se", "Pt", "Se", "Se", "Pt", "Se", "Se", "Ni", "Ni", "Ni", "Ni", "Ni", "Ni", "Ni", "Ni", "Ni", "Ni", "Ni", "Ni", "Ni", "Ni", "Ni", "Ni", "Ni", "Ni", "Ni", "Ni", "Ni", "Ni", "Ni", "Ni", "Ni", "Ni", "Ni", "Ni", "Ni", "Ni", "Ni", "Ni", "Ni", "Ni", "Ni", "Ni", "Ni", "Ni", "Ni", "Ni", "Ni", "Ni", "Ni", "Ni", "Ni", "Ni", "Ni", "Ni", "Ni", "Ni", "Ni", "Ni", "Ni", "Ni", "Ni", "Ni", "Ni", "Ni", "Ni", "Ni"], "positions_A": [[-5.603, -15.024, 17.435], [-5.612, -12.855, 18.713], [-3.736, -13.997, 16.115], [-7.459, -11.813, 17.327], [-7.457, -9.737, 18.687], [-5.596, -10.811, 15.98], [-1.903, -15.016, 17.454], [-1.905, -12.83, 18.708], [-0.074, -13.964, 16.03], [-3.745, -11.823, 17.343], [-3.771, -9.734, 18.689], [-1.934, -10.715, 15.78], [-5.608, -8.652, 17.386], [-5.601, -6.526, 18.763], [-3.765, -7.529, 16.045], [-1.936, -8.639, 17.411], [-1.91, -6.509, 18.776], [-0.1, -7.566, 16.111], [-5.349, -7.184, 13.963], [-5.241, -4.789, 13.937], [-5.062, -2.402, 13.982], [-4.911, 0.012, 13.945], [-2.894, -7.176, 13.933], [-2.802, -4.79, 13.939], [-2.598, -2.398, 13.992], [-2.46, 0.011, 13.942], [-0.449, -7.176, 13.934], [-0.338, -4.775, 13.972], [-0.148, -2.392, 13.932], [0.002, -0.005, 13.966], [0.703, -8.386, 12.222], [0.844, -5.981, 12.228], [-6.383, -3.579, 12.217], [-6.208, -1.201, 12.213], [-4.222, -8.385, 12.221], [-4.075, -5.974, 12.21], [-3.922, -3.585, 12.215], [-3.757, -1.203, 12.223], [-1.761, -8.38, 12.201], [-1.611, -5.987, 12.216], [-1.466, -3.576, 12.223], [-1.31, -1.196, 12.211], [-2.456, 0.0, 10.456], [-0.461, -7.179, 10.456], [-0.307, -4.786, 10.456], [-0.154, -2.393, 10.456], [0.0, 0.0, 10.456], [-5.373, -7.179, 10.456], [-5.22, -4.786, 10.456], [-5.066, -2.393, 10.456], [-4.913, 0.0, 10.456], [-2.917, -7.179, 10.456], [-2.763, -4.786, 10.456], [-2.61, -2.393, 10.456], [-3.761, -1.197, 8.677], [-1.766, -8.376, 8.677], [-1.612, -5.983, 8.677], [-1.458, -3.59, 8.677], [-1.305, -1.197, 8.677], [0.691, -8.376, 8.677], [0.844, -5.983, 8.677], [-6.371, -3.59, 8.677], [-6.218, -1.197, 8.677], [-4.222, -8.376, 8.677], [-4.068, -5.983, 8.677], [-3.915, -3.59, 8.677], [-5.066, -2.393, 6.976], [-4.913, 0.0, 6.976], [-2.917, -7.179, 6.976], [-2.763, -4.786, 6.976], [-2.61, -2.393, 6.976], [-2.456, 0.0, 6.976], [-0.461, -7.179, 6.976], [-0.307, -4.786, 6.976], [-0.154, -2.393, 6.976], [0.0, 0.0, 6.976], [-5.373, -7.179, 6.976], [-5.22, -4.786, 6.976]]}}, {"contact_thickness": "6 planes", "contact_strains": [0.0237, -0.0441], "area_A2": 70.54, "weight": 0.5, "values": {"electron_barrier_eV": 1.122, "hole_barrier_eV": 0.619, "work_function_of_slab_underside_eV": 5.097, "vacuum_level_change_on_adding_sheet_eV": -0.051, "rigid_work_of_separation_J_per_m2": 1.872, "spacing_between_outer_planes_A": 2.054}, "largest_force_eV_per_A": 0.015, "structure_from_learned_potential": {"cell_A": [[-7.369, 0.0, 0.0], [1.842, -9.572, 0.0], [0.0, 0.0, 27.508]], "symbols": ["Pt", "Se", "Se", "Pt", "Se", "Se", "Pt", "Se", "Se", "Pt", "Se", "Se", "Pt", "Se", "Se", "Pt", "Se", "Se", "Ni", "Ni", "Ni", "Ni", "Ni", "Ni", "Ni", "Ni", "Ni", "Ni", "Ni", "Ni", "Ni", "Ni", "Ni", "Ni", "Ni", "Ni", "Ni", "Ni", "Ni", "Ni", "Ni", "Ni", "Ni", "Ni", "Ni", "Ni", "Ni", "Ni", "Ni", "Ni", "Ni", "Ni", "Ni", "Ni", "Ni", "Ni", "Ni", "Ni", "Ni", "Ni", "Ni", "Ni", "Ni", "Ni", "Ni", "Ni", "Ni", "Ni", "Ni", "Ni", "Ni", "Ni", "Ni", "Ni", "Ni", "Ni", "Ni", "Ni", "Ni", "Ni", "Ni", "Ni", "Ni", "Ni", "Ni", "Ni", "Ni", "Ni", "Ni", "Ni"], "positions_A": [[-7.905, -12.624, 19.171], [-7.906, -10.448, 20.445], [-6.045, -11.591, 17.823], [-9.752, -9.412, 19.028], [-9.777, -7.331, 20.405], [-7.892, -8.393, 17.691], [-4.2, -12.613, 19.165], [-4.198, -10.431, 20.433], [-2.354, -11.562, 17.724], [-6.041, -9.416, 19.052], [-6.074, -7.323, 20.414], [-4.234, -8.325, 17.475], [-7.919, -6.245, 19.104], [-7.893, -4.127, 20.507], [-6.102, -5.106, 17.734], [-4.254, -6.238, 19.1], [-4.224, -4.124, 20.508], [-2.41, -5.158, 17.826], [-5.383, -7.176, 15.699], [-5.166, -4.796, 15.679], [-5.12, -2.399, 15.693], [-4.903, -0.005, 15.756], [-2.93, -7.171, 15.71], [-2.713, -4.786, 15.675], [-2.672, -2.372, 15.782], [-2.447, 0.001, 15.689], [-0.473, -7.188, 15.718], [-0.243, -4.811, 15.76], [-0.2, -2.401, 15.676], [0.009, -0.01, 15.763], [0.701, -8.384, 13.966], [0.846, -5.992, 13.97], [-6.375, -3.586, 13.967], [-6.233, -1.191, 13.969], [-4.218, -8.384, 13.97], [-4.055, -5.986, 13.95], [-3.908, -3.589, 13.972], [-3.771, -1.189, 13.98], [-1.773, -8.374, 13.962], [-1.586, -5.992, 13.97], [-1.459, -3.589, 13.988], [-1.328, -1.192, 13.969], [-2.456, 0.0, 12.212], [-0.461, -7.179, 12.212], [-0.307, -4.786, 12.212], [-0.154, -2.393, 12.212], [0.0, 0.0, 12.212], [-5.373, -7.179, 12.212], [-5.22, -4.786, 12.212], [-5.066, -2.393, 12.212], [-4.913, 0.0, 12.212], [-2.917, -7.179, 12.212], [-2.763, -4.786, 12.212], [-2.61, -2.393, 12.212], [-3.761, -1.197, 10.456], [-1.766, -8.376, 10.456], [-1.612, -5.983, 10.456], [-1.458, -3.59, 10.456], [-1.305, -1.197, 10.456], [0.691, -8.376, 10.456], [0.844, -5.983, 10.456], [-6.371, -3.59, 10.456], [-6.218, -1.197, 10.456], [-4.222, -8.376, 10.456], [-4.068, -5.983, 10.456], [-3.915, -3.59, 10.456], [-5.066, -2.393, 8.7], [-4.913, 0.0, 8.7], [-2.917, -7.179, 8.7], [-2.763, -4.786, 8.7], [-2.61, -2.393, 8.7], [-2.456, 0.0, 8.7], [-0.461, -7.179, 8.7], [-0.307, -4.786, 8.7], [-0.154, -2.393, 8.7], [0.0, 0.0, 8.7], [-5.373, -7.179, 8.7], [-5.22, -4.786, 8.7], [-6.371, -3.59, 7.0], [-6.218, -1.197, 7.0], [-4.222, -8.376, 7.0], [-4.068, -5.983, 7.0], [-3.915, -3.59, 7.0], [-3.761, -1.197, 7.0], [-1.766, -8.376, 7.0], [-1.612, -5.983, 7.0], [-1.458, -3.59, 7.0], [-1.305, -1.197, 7.0], [0.691, -8.376, 7.0], [0.844, -5.983, 7.0]]}, "structure_after_dft": {"cell_A": [[-7.369, 0.0, 0.0], [1.842, -9.572, 0.0], [0.0, 0.0, 27.508]], "symbols": ["Pt", "Se", "Se", "Pt", "Se", "Se", "Pt", "Se", "Se", "Pt", "Se", "Se", "Pt", "Se", "Se", "Pt", "Se", "Se", "Ni", "Ni", "Ni", "Ni", "Ni", "Ni", "Ni", "Ni", "Ni", "Ni", "Ni", "Ni", "Ni", "Ni", "Ni", "Ni", "Ni", "Ni", "Ni", "Ni", "Ni", "Ni", "Ni", "Ni", "Ni", "Ni", "Ni", "Ni", "Ni", "Ni", "Ni", "Ni", "Ni", "Ni", "Ni", "Ni", "Ni", "Ni", "Ni", "Ni", "Ni", "Ni", "Ni", "Ni", "Ni", "Ni", "Ni", "Ni", "Ni", "Ni", "Ni", "Ni", "Ni", "Ni", "Ni", "Ni", "Ni", "Ni", "Ni", "Ni", "Ni", "Ni", "Ni", "Ni", "Ni", "Ni", "Ni", "Ni", "Ni", "Ni", "Ni", "Ni"], "positions_A": [[-7.907, -12.635, 19.188], [-7.914, -10.464, 20.464], [-6.039, -11.606, 17.868], [-9.762, -9.424, 19.078], [-9.76, -7.346, 20.438], [-7.899, -8.42, 17.733], [-4.206, -12.625, 19.208], [-4.208, -10.438, 20.459], [-2.376, -11.573, 17.783], [-6.048, -9.432, 19.095], [-6.075, -7.342, 20.441], [-4.237, -8.319, 17.531], [-7.911, -6.262, 19.137], [-7.904, -4.137, 20.515], [-6.07, -5.135, 17.797], [-4.24, -6.248, 19.163], [-4.214, -4.12, 20.529], [-2.403, -5.175, 17.864], [-5.374, -7.168, 15.7], [-5.197, -4.782, 15.688], [-5.103, -2.396, 15.695], [-4.901, -0.006, 15.744], [-2.923, -7.169, 15.7], [-2.751, -4.783, 15.689], [-2.64, -2.381, 15.728], [-2.451, 0.001, 15.687], [-0.46, -7.186, 15.722], [-0.283, -4.791, 15.72], [-0.174, -2.396, 15.692], [0.006, -0.008, 15.74], [0.7, -8.38, 13.969], [0.843, -5.991, 13.977], [-6.378, -3.582, 13.966], [-6.224, -1.192, 13.971], [-4.217, -8.381, 13.978], [-4.065, -5.986, 13.958], [-3.914, -3.595, 13.974], [-3.767, -1.183, 13.978], [-1.77, -8.374, 13.967], [-1.601, -5.994, 13.978], [-1.459, -3.589, 13.984], [-1.314, -1.187, 13.972], [-2.456, 0.0, 12.214], [-0.461, -7.179, 12.214], [-0.307, -4.786, 12.214], [-0.154, -2.393, 12.214], [0.0, 0.0, 12.214], [-5.373, -7.179, 12.214], [-5.22, -4.786, 12.214], [-5.066, -2.393, 12.214], [-4.913, 0.0, 12.214], [-2.917, -7.179, 12.214], [-2.763, -4.786, 12.214], [-2.61, -2.393, 12.214], [-3.761, -1.197, 10.454], [-1.766, -8.376, 10.454], [-1.612, -5.983, 10.454], [-1.458, -3.59, 10.454], [-1.305, -1.197, 10.454], [0.691, -8.376, 10.454], [0.844, -5.983, 10.454], [-6.371, -3.59, 10.454], [-6.218, -1.197, 10.454], [-4.222, -8.376, 10.454], [-4.068, -5.983, 10.454], [-3.915, -3.59, 10.454], [-5.066, -2.393, 8.678], [-4.913, 0.0, 8.678], [-2.917, -7.179, 8.678], [-2.763, -4.786, 8.678], [-2.61, -2.393, 8.678], [-2.456, 0.0, 8.678], [-0.461, -7.179, 8.678], [-0.307, -4.786, 8.678], [-0.154, -2.393, 8.678], [0.0, 0.0, 8.678], [-5.373, -7.179, 8.678], [-5.22, -4.786, 8.678], [-6.371, -3.59, 6.979], [-6.218, -1.197, 6.979], [-4.222, -8.376, 6.979], [-4.068, -5.983, 6.979], [-3.915, -3.59, 6.979], [-3.761, -1.197, 6.979], [-1.766, -8.376, 6.979], [-1.612, -5.983, 6.979], [-1.458, -3.59, 6.979], [-1.305, -1.197, 6.979], [0.691, -8.376, 6.979], [0.844, -5.983, 6.979]]}}], "notes_on_the_results": {"notes": ["the sheet is chemically bound, by over 1 J/m², so mixed states may lie in its gap, and the barriers only say where the free sheet's edges would lie"]}, "run_times": ["starting structure from the learned potential PET-MAD, 2 runs (78 to 90 atoms): 69 to 75 s each on 16 vCPUs (AMD EPYC).", "r²SCAN+rVV10 relaxation in our DFT code, 2 runs (78 to 90 atoms): 827 to 2,076 s each on 60 vCPUs (AMD EPYC, Intel Xeon).", "r²SCAN+rVV10 single point in our DFT code, 2 runs (78 to 90 atoms): 1,293 to 1,974 s each on 60 vCPUs (AMD EPYC).", "r²SCAN+rVV10 single points on the whole and its two parts in our DFT code, 2 runs (78 to 90 atoms): 718 to 1,045 s each on 60 vCPUs (AMD EPYC, Intel Xeon)."]}